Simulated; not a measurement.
{"step": "AlH3* → AlH2* + H*", "face": "RuAl(100)", "about": "Part of a network of reactions for the thermal atomic layer deposition of RuAl on itself. The slab was cut from the crystal at rev-vdW-DF2's lattice (a = 2.993 Å), and is 8.8 Å thick, with its lowest 57% of atoms held and Al outermost. In rev-vdW-DF2 it had the lowest surface energy of 8 endings of 5 low-index faces that aren't polar, each in its smallest cell, at chemical potentials midway between those of the film's equilibria with its two neighbouring solids. In rev-vdW-DF2's tests of this slab with Cl, CO and an adatom, a finer k-mesh than the energies' moved an energy of adsorption by up to 0.02 eV (0.9%), a wider cell (where the site was the same) by 0.02 eV (0.9%), and more held layers by 0.02 eV (1.2%), where the percentages are of those energies' mean size.", "method": "Plane-wave PAW DFT in our DFT code. rev-vdW-DF2 made the structures and vibrations, from starts that learned potentials proposed, and r²SCAN+rVV10, optB88-vdW and RPBE are single points on those structures. optB88-vdW is close kin to rev-vdW-DF2, so their agreement shows little, and RPBE has no dispersion, so it binds large fragments too weakly. A star marks what is adsorbed. Each fragment is alone in its cell on a clean face, where a film that grows is crowded and rough. Energies are electronic, with no zero-point energy unless they say so. The slab is Al48Ru36, with its lowest 48 atoms held, in a cell of 1.07 nm² by 25 Å, with a dipole correction. Its k-mesh is 2×2 shifted for structures and 3×3 for energies, which are extrapolated from a Gaussian smearing of 0.2 eV. Each energy had a search for lower electronic states. rev-vdW-DF2's also tested for a magnet, and the other methods have spin only where it found one. Wavenumbers are with the slab held still, so by the reduced mass the stretch of a bond to one of its atoms is too low, by up to about half where that atom is much the lighter. Reactants and products are each at their lowest found, and apart, from runs that aren't among those timed here. Free molecules and solids were relaxed in rev-vdW-DF2 too, in cells and meshes of their own, and each method has one cutoff for them and the slab. Atoms count as bonded within 1.22 times the sum of their covalent radii plus 0.1 Å, and hollows of different stacking aren't told apart.", "search": "The learned potential PET-MAD began 18 scans and 40 guesses with the bonds half made, and refined the lowest, which it also tried at 24 other places. Another learned potential climbed from 32 copies of the lowest tops. DFT tried 3 of the lowest paths, and a lower one may exist. Moves between sites and conformers are taken to be faster than the step. One calculator jumped between all these structures, which is the likely cause of any warning on its trajectory's energy.", "known_errors": ["Against 15 barriers of small molecules on Ru, Rh, Ir and NiAl, derived from measurements (three are those of functionals that match molecular beams, one of them RPBE), the mean absolute error was 0.41 eV (46% of the mean size) in rev-vdW-DF2, 0.50 (55%) in r²SCAN+rVV10, 0.35 (39%) in optB88-vdW and 0.16 (18%) in RPBE. On average rev-vdW-DF2 put the 7 from the gas 0.56 eV (77%) too low, the 5 splittings on the surface 0.29 eV (31%) too low and the 3 recombinations 0.28 eV (22%) too high. In rev-vdW-DF2, 29 differences between them of over 0.2 eV (0.87 on average) were 58% off, and 86% had the right sign. So rev-vdW-DF2 missed our pass mark (0.2 eV and 25%, with differences under 50% off and 85% right in sign). RPBE met it. Trends between faces are barely tested. No measured case had a halogen, a precursor or a large ligand, or was on Mo or a silicide.", "In all 26 whole reactions that were checked against tabulated enthalpies (of metal halides, carbonyls and RuO₄), all four methods put the way from the gaseous precursor to the film too far uphill, by a mean 1.6 to 1.9 eV a molecule (47% to 57% of the mean size). Their spread doesn't show this error, and how it's shared among the steps is unknown.", "A random 162 steps were searched again on PET-MAD alone, about three times as hard and from another seed. In rev-vdW-DF2 its top was over 0.1 eV lower (about 14% of a typical barrier) in 24, and that much higher in 11. Only 10 of the lower ones were converged saddles that lead to the products, and those were at most 0.5 eV lower.", "As a test of the program alone, VASP made r²SCAN+rVV10 single points on the same structures for 1099 steps of smaller fragments without spin. Its barriers differed from our DFT code's by a mean 0.004 eV (0.6% of their mean size), and by at most 0.03."], "outcome": "The top is a saddle that was converged on DFT's forces, with a negative curvature along its mode. DFT relaxations from its two sides gave the structures before and after it. Those could stop at 0.05 eV/Å, so either may be a shelf and no true minimum.", "top_above_the_reactants_eV": {"rev-vdW-DF2": 0.83, "r²SCAN+rVV10": 1.09, "optB88-vdW": 0.84, "RPBE": 0.8, "range": "0.29 eV, 33% of their mean size (0.26 eV without RPBE)"}, "top_above_the_free_molecule_eV": {"rev-vdW-DF2": -1.58, "r²SCAN+rVV10": -1.59, "optB88-vdW": -1.53, "RPBE": -1.23, "range": "0.36 eV, 24% of their mean size (0.06 eV without RPBE)", "signs": "agree"}, "reaction_energy_eV": {"rev-vdW-DF2": 0.36, "r²SCAN+rVV10": 0.65, "optB88-vdW": 0.33, "RPBE": 0.28, "range": "0.37 eV, 91% of their mean size (0.32 eV without RPBE)", "signs": "agree"}, "rates": {"about": "By transition-state theory, at kT/h over the highest in free energy of the top and the two sides, with no tunnelling, diffusion or count of equivalent paths. Where two fragments meet, a constant is per site, and is to be multiplied by both coverages. The adsorbate's atoms vibrate harmonically on a rigid slab, with imaginary modes and those under 50 cm⁻¹ raised to that, which understates the entropy of what is loosely bound.", "°C": [200, 300, 400], "forward": {"rev-vdW-DF2_zero_point_change_to_the_top_eV": -0.08, "rev-vdW-DF2_prefactor_over_the_top_at_300_°C_per_s": "9.3e+12", "log10_rate_constant_per_s": {"rev-vdW-DF2": [4.9, 6.3, 7.3], "r²SCAN+rVV10": [2.2, 4.1, 5.5], "optB88-vdW": [4.8, 6.3, 7.3], "RPBE": [5.3, 6.6, 7.6], "range": [3.1, 2.5, 2.1], "range_without_RPBE": [2.7, 2.2, 1.8]}}, "backward": {"rev-vdW-DF2_zero_point_change_to_the_top_eV": -0.05, "rev-vdW-DF2_prefactor_over_the_top_at_300_°C_per_s": "6.3e+12", "log10_rate_constant_per_s": {"rev-vdW-DF2": [8.3, 9.1, 9.7], "r²SCAN+rVV10": [8.7, 9.4, 10.0], "optB88-vdW": [7.9, 8.8, 9.4], "RPBE": [7.8, 8.7, 9.4], "range": [0.9, 0.7, 0.6], "range_without_RPBE": [0.8, 0.6, 0.6]}}, "from_the_gas": {"about": "Of an ideal gas that is trapped at every collision, and then either leaves or takes this step, on 15 sites a nm².", "collisions_per_site_and_s_at_10_Pa": [15000.0, 13000.0, 12000.0], "log10_chance_per_collision": {"rev-vdW-DF2": [0.0, 0.0, 0.0], "r²SCAN+rVV10": [0.0, 0.0, 0.0], "optB88-vdW": [0.0, 0.0, 0.0], "RPBE": [0.0, 0.0, 0.0], "range": [0.0, 0.0, 0.0], "range_without_RPBE": [0.0, 0.0, 0.0]}}}, "in_rev-vdW-DF2": {"apart": {"AlH3*": "Al to 4 Al and 1 Ru; H to 1 Al (×2)", "AlH2*": "Al to 4 Al and 1 Ru; H to 1 Al (×2)", "H*": "H to 1 Al"}, "along_the_path": {"before": {"eV_against_the_top_on_the_structures_mesh": -0.76, "parting_Al1–H2_Å": 1.79, "bonded": "Al to 4 Al and 1 Ru; H to 1 Al (×3)"}, "top": {"eV_against_the_top_on_the_structures_mesh": 0.0, "parting_Al1–H2_Å": 3.27, "bonded": "Al to 4 Al and 1 Ru; H to 1 Al (×3)"}, "after": {"eV_against_the_top_on_the_structures_mesh": -0.02, "parting_Al1–H2_Å": 3.53, "bonded": "Al to 4 Al and 1 Ru; H to 2 Al; H to 1 Al (×2)"}}, "at_the_top": {"bonds_to_the_slab_Å": {"Al1–Al(s)": [2.66, 2.7, 2.71, 2.85], "Al1–Ru(s)": [2.81], "H2–Al(s)": [1.75], "H3–Al(s)": [1.79], "H4–Al(s)": [1.77]}, "own_bonds_Å": {"Al1–H3": 1.77, "Al1–H4": 1.75}, "bader_charge_e": -1.53, "bader_charges_e": {"Al1": 0.94, "H2": -0.78, "H3": -0.84, "H4": -0.85}, "work_function_eV": {"clean": 3.36, "with_it": 4.03}, "d_band_centre_of_the_bonded_atoms_when_clean_eV": -1.24, "largest_move_of_a_slab_atom_Å": 0.24, "wavenumbers_cm-1": "335i 170 204 227 569 596 681 1077 1165 1225 1258 1261", "structure_Å": "Al1 0.00 0.00 1.73; H2 1.48 -2.91 1.49; H3 -1.71 -0.42 1.91; H4 -0.42 1.70 1.85; Ru(s) -0.02 -0.14 -1.08; Al(s) -0.48 2.05 0.11; Al(s) 2.12 0.27 0.09; Al(s) -2.16 -0.53 0.17; Al(s) 0.53 -2.31 0.15"}}, "notes": ["No barrier was sought between the gas and its adsorbed state."], "run_times": ["a search for a fragment's poses with the learned potential PET-MAD (88 atoms): 100 s on 16 vCPUs (AMD EPYC).", "a search for a step's saddles with the learned potential PET-MAD (88 atoms): 1,056 s on 16 vCPUs (AMD EPYC).", "rev-vdW-DF2 search for a saddle and its ends in our DFT code, with the learned potential PET-MAD choosing the steps, 2 runs (88 atoms): 318 to 743 s each on 16 vCPUs (AMD EPYC).", "rev-vdW-DF2 relaxation of a slab in our DFT code (84 atoms): 28 s on 16 vCPUs (AMD EPYC).", "rev-vdW-DF2 single point on a slab in our DFT code, with a search for lower electronic states, 3 runs (84 to 88 atoms): 19 to 375 s each on 16 vCPUs (AMD EPYC).", "r²SCAN+rVV10 single point on a slab in our DFT code, with a search for lower electronic states, 2 runs (84 to 88 atoms): 89 to 139 s each on 16 vCPUs (AMD EPYC).", "optB88-vdW single point on a slab in our DFT code, with a search for lower electronic states, 2 runs (84 to 88 atoms): 42 to 67 s each on 16 vCPUs (AMD EPYC).", "RPBE single point on a slab in our DFT code, with a search for lower electronic states, 2 runs (84 to 88 atoms): 21 to 28 s each on 16 vCPUs (AMD EPYC).", "searches for saddles and their ends with a learned potential, and not DFT (88 atoms): 25 s on one shared H100.", "rev-vdW-DF2 force constants of an adsorbate by finite differences in our DFT code (88 atoms): 347 s on 16 vCPUs (AMD EPYC)."]}